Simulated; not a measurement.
{"formula": "NbRu5Ga4", "space_group": "P4/mmm", "property": "Mössbauer parameters", "of": {"nucleus": "99Ru"}, "method": {"name": "r²SCAN", "program": "dft", "known_error": "In our tests its isomer shifts missed 11 measured ones by 0.06 mm/s on average, of a range of 1.9."}, "notes": ["The parameters are for atoms at rest. Velocities are for the γ ray of 89.4 keV. The coupling is eQVzz, for the excited level's tabulated quadrupole moment Q of +231 mb (Stone, IAEA, INDC(NDS)-0833, 2021). A site's number counts its element's sites in the structure's order.", "The hyperfine field rests on the calculated magnetic order, leaves out its orbital and dipolar parts, which can be as large, and isn't given as a value. In our tests on two oxides, with parallel spins, it was 0.9 and 2.9 times the measured one.", "The isomer shift is against Ru metal, from the density at the nucleus by a straight line that is fitted to the measured shifts of 11 sites. Four of those are complex ions, which we calculated in salts of our own choice. We haven't compared this nucleus's calculated couplings with measured ones.", "The gradients are those of the magnetic state, whose order, uneven filling of the orbitals or slight distortion can give a site a gradient or an asymmetry that the structure's symmetry forbids."], "caution": "Some of these results are doubtful; see the notes after them.", "structure": {"cell": {"a": 3.065, "c": 14.905}, "sites": [["Nb", "1a", 0, 0, 0], ["Ru", "1d", 0.5, 0.5, 0.5], ["Ru", "2h", 0.5, 0.5, 0.1033], ["Ru", "2h", 0.5, 0.5, 0.3008], ["Ga", "2g", 0, 0, 0.2076], ["Ga", "2g", 0, 0, 0.4018]], "relaxed_in": "r²SCAN", "starting_structure": "a calculated one from the Alexandria database"}, "values": {"sites": {"Ru1": {"isomer_shift_mm_per_s": -0.61, "quadrupole_coupling_mm_per_s": null, "contact_hyperfine_field_T": null}, "Ru2": {"isomer_shift_mm_per_s": -0.26, "quadrupole_coupling_mm_per_s": -0.32, "Vzz_1e21_V_per_m2": -4.13, "asymmetry": 0, "Vzz_axis": "along c (towards a neighbouring Ru)", "contact_hyperfine_field_T": null}, "Ru3": {"isomer_shift_mm_per_s": -0.61, "quadrupole_coupling_mm_per_s": -0.14, "Vzz_1e21_V_per_m2": -1.78, "asymmetry": 0, "Vzz_axis": "along c", "contact_hyperfine_field_T": null}}, "mean_isomer_shift_mm_per_s": -0.47}, "ground_state": {"method": "r²SCAN", "program": "dft", "energy_above_hull_meV_per_atom": 68, "magnetic_order": "antiferromagnetic", "kind_of_order_is_decided_in_this_method": false}, "notes_on_the_results": {"notes": ["At Ru1 the quadrupole coupling comes out as 0.17 mm/s in size. That isn't given as a value, since a coarser mesh of k-points changes it by 0.05 mm/s.", "At Ru1 the calculation gives a contact hyperfine field of size 3.5 T.", "At Ru2 the calculation gives a contact hyperfine field of size 0.1 T.", "At Ru3 the calculation gives a contact hyperfine field of size 1.6 T.", "By Löwdin's projections, Ru2's d orbitals hold 7.39 electrons, and dxy + dx²−y² − (dxz + dyz)/2 − dz² is −0.03, with z along the axis of Vzz; Ru3's d orbitals hold 7.54 electrons, and dxy + dx²−y² − (dxz + dyz)/2 − dz² is +0.01, with z along the axis of Vzz. These counts move charge from anions to cations, so they compare only between sites with like neighbours, and to about 0.03 electron. A positive imbalance makes Vzz more positive, but uneven p orbitals, which aren't counted, often outweigh it.", "The remaining notes are on the crystal's structure and ground state.", "The magnetic order is undecided, since the lowest states are too close to rank with confidence. Only some starts reach its moments, and DFT often gives such a metal moments that the real one lacks, so this one's may not be real."]}, "run_times": {"this_property": ["r²SCAN single point with electric field gradients, 2 runs (20 atoms, spin-polarised): 92 s (324 k-points) and 2.2 min (900 k-points) on 16 vCPUs (AMD EPYC).", "r²SCAN single point (20 atoms, 338 k-points, spin-polarised): 2.2 min on 16 vCPUs (AMD EPYC).", "Together these used 95 vCPU-minutes."]}}